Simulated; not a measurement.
{"formula": "Cs2Rb3Br5", "space_group": "C2/m", "property": "point defect", "of": {"defect": "Rb on Cs's site"}, "method": {"name": "r²SCAN+rVV10 supercell at one k-point, searched from several starting structures in PBEsol, corrected for its size, and set against HSE06's band edges", "program": "VASP 6.6.1, with our DFT code for the band edges and the permittivity, and pydefect 0.10.1 for the correction"}, "notes": ["Charges from +2 to −2 were calculated, in a supercell of 50 atoms whose images lie 12.7 Å apart. There, at one mean-value k-point, away from Γ, VASP relaxed 15 defect structures with PBEsol, and then, with r²SCAN+rVV10, the best at each charge that the defect held. A relaxation stops, often at its first step in the second functional, once it is predicted to gain under 4 meV more in the first or 8 meV in the second, and that gain is counted. One that runs out of steps may have up to 50 meV left. The size correction (after Kumagai and Oba) uses a static permittivity of 4.7 to 5.9 by axis.", "An electron that might trap itself beside it wasn't sought. Only the nearest neighbours are listed, so longer bonds may be left out.", "The remaining notes are on the crystal's structure and ground state.", "The gap of a halide in r²SCAN+rVV10 is typically 25 to 35% too narrow, by our tests."], "caution": "Some of these results are doubtful; see the notes after them.", "values": {"stable_charges": null, "transition_levels": null, "formation_energy_with_fermi_level_at_valence_band_top_eV": null, "formation_energy_with_fermi_level_in_mid_gap_eV": null}, "structure": {"cell": {"a": 17.857, "b": 4.737, "c": 12.73, "beta": 126.7}, "sites": [["Cs", "4i", 0.17, 0, 0.7689], ["Rb", "2a", 0, 0, 0], ["Rb", "4i", 0.3864, 0, 0.6265], ["Br", "2d", 0, 0.5, 0.5], ["Br", "4i", 0.2076, 0, 0.3034], ["Br", "4i", 0.4027, 0, 0.0834]], "relaxed_in": "r²SCAN+rVV10", "starting_structure": "a calculated one from the Alexandria database"}, "ground_state": {"method": "r²SCAN+rVV10", "program": "our DFT code", "energy_above_hull_meV_per_atom": 54, "magnetic_order": "none"}, "notes_on_the_results": {"notes": ["The band edges are HSE06's, by our DFT code, 5.2 eV apart. Aligned by the mean electrostatic potential, HSE06's valence-band top lies 0.46 eV below r²SCAN+rVV10's, and its conduction-band bottom 0.27 eV above r²SCAN+rVV10's, whose gap is 4.47 eV with the supercell's settings. Unless it is said below, a deep level stays put while those edges move, so its depth changes by that edge's shift.", "The defect's levels aren't settled, since at a charge of +2 the whole cell rearranged. Started from the same rearrangement, the perfect supercell gains nothing that matters in PBEsol, so the rearrangement is the defect's own, and reaches too far for this cell.", "The study goes on without counting those runs of the defect, so none of the numbers below is settled. That leaves no calculated state at a charge of +2, though one there may be stable. It may lie far lower, so any formation energy below may be far too high, and any charge beyond those that were calculated is a guess. As the Fermi level rises through the gap, the defect's charge goes from +1 to 0. (+1/0) lies 0.99 eV above the valence-band top and 4.20 eV below the conduction-band bottom: its hole traps itself on a pair of Br that were 4.74 Å apart. That comes from the closed shell's own orbital, counted from the band edge, which avoids the self-interaction that spreads such a carrier. This level moves with that edge, so HSE06's shift is no part of its depth. This study doesn't try the perfect crystal, which may trap a hole as deeply by itself.", "At a charge of 0, it has 7 Br at 3.57 to 3.73 Å, where Cs had 7 Br at 3.66 to 3.76 Å. At a charge of +1 the defect has the trapped hole. It is shared by two Br, which close from 4.74 to 2.98 Å and hold 50% and 48% of its orbital.", "Formation energy, not settled: 0.06 eV with the Fermi level in mid-gap (−0.94 eV at the valence-band top and 0.06 eV at the conduction-band bottom), under the conditions of growth that favour the defect most, with chemical potentials, counted from the elements at 0 K, of 0.00 eV for Rb and −0.15 eV for Cs, in equilibrium with solid CsBr from the Materials Project and solid RbBr from the Materials Project. Where the energy is below zero, the defect would form until it had moved the Fermi level. These energies put the crystal 54 meV per atom above its competing phases of other formulas, so it is taken as level with them, which narrows the chemical potentials' range or fixes them.", "At a charge of +1 the defect can capture an electron from the conduction-band bottom, which frees 4.20 eV. Its luminescence isn't settled, since its levels aren't, so these numbers are only for information. The atoms then move, by 15.5 amu^½ Å in mass-weighted distance, and give 1.84 eV to phonons, so the emission peaks at 2.37 eV. Of that relaxation, 0.30 eV is the correction for the cell's size, mostly for the ions' polarisation beyond it. The motion and its forces are only those within the cell. By the forces that set off that motion, the phonons' mean energy is 13 meV, and so the Huang–Rhys factor is 139. That makes the band 0.37 eV wide at half its height in the cold, and 0.73 eV at 300 K. The two states' parabolas cross 0.76 eV up, which is the classical barrier to capture without light. Any error in HSE06's gap passes into these energies.", "At a charge of +2 at least one starting structure didn't settle, or rearranged the whole cell, and is left out.", "These further numbers aren't settled. A state at a charge of +2 isn't counted, since the whole cell rearranged. If it is counted, then by r²SCAN+rVV10's own states, at +2 and 0, without the trapped one, (+2/0) lies 0.28 eV above the valence-band top."], "on_the_method": {"known_error": "This sort of defect wasn't checked systematically, but donors' levels deeper than 0.1 eV were 0.4 eV from measured ones on average, and anion vacancies' 0.6 eV; formation energies were 0.5 eV off for Schottky and Frenkel pairs, nearly all in halides, and a like calculation of neutral oxygen vacancies was 0.8 eV off."}}, "run_times": {"this_property": ["Our DFT code, r²SCAN single point, 2 runs (10 atoms): 9 s (24 k-points) and 19 s (108 k-points) on 4 vCPUs (Intel Xeon).", "Our DFT code, r²SCAN single point with band energies (10 atoms, 24 k-points, bands at 74 k-points): 11 s on 16 vCPUs (Intel Xeon).", "Our DFT code, r²SCAN single point with band energies, 2 runs (10 atoms): 12 s (24 k-points, bands at 5 k-points) and 12 s (54 k-points, bands at 4 k-points) on 4 vCPUs (Intel Xeon).", "Our DFT code, HSE06 single point (10 atoms, 24 k-points): 62 s on 16 vCPUs (Intel Xeon).", "Our DFT code, r²SCAN DFPT Γ-point phonons, permittivity and Born charges with their ground state (10 atoms, 24 k-points, further k-points of its own for the field's response): 27 s on 16 vCPUs (Intel Xeon).", "pydefect, finite-size charge corrections, 18 runs: 1 to 4 s each on 4 vCPUs, summing to 41 s.", "Its runs, timed or not, include those on the perfect crystal, and any on an element, but not those behind its hull of competing phases."]}}